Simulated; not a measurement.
{"formula": "La2MgZn2", "space_group": "Cmmm", "property": "orbital make-up of the electronic states", "method": {"name": "r²SCAN, with Löwdin's projections of the states", "program": "our DFT code", "known_error": "In our tests on 61 crystals, our DFT code and VASP agreed within 0.05 eV on a centre and 1 point on a share nine times in ten, but another choice of orbitals often changes a share by 10 to 60% of itself, and typically moves a centre by 0.1 eV, or by 0.3 for an early metal's d and 0.7 for a metal's p."}, "notes": ["Our DFT code projects the states on free atoms' orbitals, made orthogonal by Löwdin's method, and our own script averages over energy, so counts and shares are approximate.", "A shell's centre is the mean energy of the middle 80% of its filled states, over all its element's atoms, and its marks are the means around their 10% and 90% points. Its count includes its share of the bonds, so a formally empty shell has one too.", "In our tests against measurement (in arXiv:1505.05245 and arXiv:2007.11150), r²SCAN put the d states of Zn and Cd 1.6 to 3.2 eV too high.", "Energies are from the Fermi level, and states are counted down to −12 eV, or −17 for La 5d and Zn 3d. A shell may have gaps between its marks, so its centre is a mean and needn't be a level. Weight in a distant band can pull a mark far out, and the centre too.", "Densities of states are of both spins, and are converged to about 5%, except beside narrow peaks and in dips. Those at the Fermi level are averaged over about 0.1 eV, so beside a steep edge they take in its tail.", "The rest of the states lies in shells that aren't named, such as most elements' outer s, or in no orbital, as between the atoms. Most metals' empty p shells aren't projected on, so their neighbours' counts and shares take in part of that weight.", "The d shell of La is wide enough to take in part of the neighbours' states, so its weight in the filled states and at the Fermi level can be too high.", "The f shell of La is empty in the free atom, so its count is mixed in from other states, and its weight in the filled states and at the Fermi level depends much on the projection."], "caution": "The crystal's structure or ground state is in some doubt; see the notes after the results.", "structure": {"cell": {"a": 4.6, "b": 15.374, "c": 3.744}, "sites": [["La", "4i", 0, 0.1291, 0], ["Mg", "2c", 0.5, 0, 0.5], ["Zn", "4j", 0, 0.2962, 0.5]], "relaxed_in": "r²SCAN", "starting_structure": "a calculated one from the Alexandria database"}, "values": {"filled_shells": {"La 5d": {"electrons_per_atom": 2.8, "centre_eV": -1.4, "lower_mark_eV": -4.2, "upper_mark_eV": -0.2}, "La 4f": {"electrons_per_atom": 0.1, "centre_eV": -0.91, "lower_mark_eV": -3.9, "upper_mark_eV": -0.1}, "Zn 3d": {"electrons_per_atom": 9.9, "centre_eV": -7.29, "lower_mark_eV": -7.5, "upper_mark_eV": -7.0}}, "states_at_the_fermi_level_per_eV_per_atom": 0.98, "mean_states_per_eV_per_atom_in_ranges_from_the_fermi_level": {"−1.5 to 0 eV": 0.76, "−0.3 to 0 eV": 0.98, "0 to 0.3 eV": 1.04, "0 to 1.5 eV": 0.75}, "shares_at_the_fermi_level_percent": {"La 5d": 62, "La 4f": 6, "Zn 3d": 1, "the rest": 31}, "states_at_the_fermi_level_per_eV_per_atom_of_its_element": {"La 5d": 1.52, "La 4f": 0.15, "Zn 3d": 0.015}}, "ground_state": {"method": "r²SCAN", "program": "our DFT code", "energy_above_hull_meV_per_atom": 33, "magnetic_order": "ferromagnetic"}, "notes_on_the_results": {"notes": ["Within 1.5 eV of the Fermi level the density of states, per eV and atom and averaged over about 0.1 eV, is highest (1.15) at the upper end of that range. Within 1.5 eV of the Fermi level it is lowest (0.29) at the lower end of that range.", "The remaining notes are on the crystal's structure and ground state.", "DFT often gives a metal weak moments that the real one lacks, so this one's may not be real."]}, "run_times": {"this_property": ["Our DFT code, r²SCAN single point with density of states (5 atoms, 640 k-points, 4,050-point k-mesh for the density of states, spin-polarised): 52 s on 16 vCPUs (AMD EPYC)."]}}